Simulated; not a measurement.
{"material": "amorphous Sb₃₂Te₅₀Se₁₈", "nominal_atomic_percent": {"Sb": 32.0, "Se": 18.0, "Te": 50.0}, "how_its_cells_were_made": "A learned potential (a NEP) cooled 6 melts of about 100 atoms (starting temperature 1200 K) at 0.7 to 2.1 K/ps, under 0.3 GPa, and another, PET-MAD, annealed them. VASP, in r²SCAN+rVV10 without spin, then relaxed each glass's atoms and volume at 0 K. The melts were cooled under a load, which was chosen to bring six trial glasses near their measured densities. So fast a quench leaves more disorder than a real glass has, and the composition may really crystallise or unmix.", "remarks": ["Some of these results are doubtful; see the notes after them."], "cells": 5, "density": {"method": "The volume that VASP's r²SCAN+rVV10 gave after the learned potential's quench.", "known_error": "It was about 4% under the measured density in 32 chalcogenide glasses and films.", "g_per_cm3": 5.7}, "thermal_conductivity": {"method": "Calculated by the harmonic theory of Allen and Feldman, in r²SCAN+rVV10 without spin, by our plane-wave PAW DFT code. That relaxed each cell's atoms again at its volume, to 0.003 eV/Å, and found its force constants by perturbation theory, at 300 eV and Γ. They were interpolated to 4×4×4 wavevectors, with the long-ranged forces of the Born charges. Those forces are left out in cells 1, 2, 3 and 4, where the filled and empty levels at that k-point, which may be a defect's, lie within 0.5 eV, and the levels there are smeared by 0.05 eV. A mode's diffusivity sums its couplings to the others by the heat flux, and we gave that sum's delta function a Gaussian's standard deviation of 0.27 to 0.29 meV, which is four spacings of the lower half of the modes. The modes have Bose–Einstein statistics, and the structure is frozen at every temperature. Anharmonicity, the long free paths of sound waves, any electrons' heat and a film's interfaces are left out.", "known_error": "It usually reads low, and it failed its check on changes. For about 35 chalcogenide glasses and films at room temperature, it gave a median of about 0.75 of the measured value, and 0.6 to 1.15 for eight in ten. Most bulk selenides read about 0.7, as did Ge₂Sb₂Te₅, the best-measured film, while one laboratory's films and two Te-rich glasses mostly read high. It followed the changes among bulk Ge–Ga–Se glasses, but among like tellurides it did worse than assuming none. Other temperatures are unchecked, and many such glasses soften or crystallise below 600 K.", "numerical_tests": "In tests on about ten chalcogenide cells, another k-point moved the value at 300 K by up to 4%, and the recommended 500 eV by about 1% at most. Leaving out the Born charges' forces lowered it by 2 to 6%. VASP's force constants, with our own sum, gave 7% more in one cell. Twice the atoms moved GeSe₂'s by −1 ± 3%.", "cautions": ["Some of these results are doubtful; see the notes after them."], "at_300_k_w_per_m_k": 0.16, "its_standard_error_over_the_cells": 0.006, "by_cell_at_300_k_w_per_m_k": {"1": 0.181, "2": 0.144, "3": 0.156, "4": 0.162, "5": 0.156}, "thermal_diffusivity_at_300_k_mm2_per_s": 0.135, "by_temperature_w_per_m_k": {"100 K": 0.149, "150 K": 0.155, "200 K": 0.158, "250 K": 0.159, "300 K": 0.16, "400 K": 0.16, "500 K": 0.161, "600 K": 0.161}, "notes_on_the_results": {"cautions": ["In cell 3, some interpolated modes away from Γ are imaginary, and are left out."]}}, "minimum_thermal_conductivity": {"method": "Cahill and Pohl's formula, for comparison, with the speeds of sound from Voigt's averages of VASP's r²SCAN+rVV10 elastic constants. For those a learned potential proposed how the ions follow a strain.", "known_error": "It reads high. For about 35 chalcogenides, the value at 300 K was a median 1.3 times the measured one, and 1.1 to 2.1 for eight in ten. Such cells' Young's moduli average about 14% under the measured ones, so the speeds are probably a little low.", "longitudinal_and_transverse_speeds_km_per_s": [2.28, 1.22], "at_300_k_w_per_m_k": 0.25, "at_high_temperature_w_per_m_k": 0.25}, "thermodynamics": {"method": "Our harmonic sums over the same r²SCAN+rVV10 modes of our DFT code, at constant volume.", "known_error": "They weren't checked against measurements. They leave out anharmonicity, expansion, the glass transition and the configurational entropy.", "heat_capacity_j_per_g_k": {"100 K": 0.178, "150 K": 0.195, "200 K": 0.203, "250 K": 0.206, "300 K": 0.208, "400 K": 0.21, "500 K": 0.211, "600 K": 0.212}, "vibrational_entropy_at_300_k_j_per_k_and_mole_of_atoms": 49.6, "zero_point_energy_mev_per_atom": 17.7}, "vibrations": {"method": "Our sums over the same harmonic r²SCAN+rVV10 modes and Allen–Feldman diffusivities of our DFT code, with the cells pooled. A participation ratio is 1 where all atoms share a mode's energy equally.", "known_error": "They weren't checked against measurements. In four cells of various glasses, VASP's wavenumbers agreed within about 5 cm⁻¹ (root mean square). So small a cell describes the lowest band poorly, and overstates a localised mode's participation ratio.", "columns": ["per cent of the modes", "their mean diffusivity in mm²/s", "per cent of the conductivity at 300 K", "their mean participation ratio at Γ", "per cent of the infrared intensity at Γ, by the Born charges of cell 5"], "by_wavenumber_per_cm": {"0 to 20": [3.6, 0.474, 12.9, 0.41, 1.1], "20 to 40": [12.8, 0.276, 26.8, 0.5, 5.5], "40 to 60": [16.3, 0.184, 22.7, 0.48, 9.8], "60 to 80": [14.9, 0.134, 15.1, 0.45, 11.7], "80 to 100": [11.0, 0.098, 8.1, 0.34, 17.3], "100 to 120": [8.1, 0.071, 4.3, 0.21, 10.7], "120 to 140": [7.7, 0.061, 3.5, 0.23, 15.9], "140 to 160": [9.9, 0.055, 3.9, 0.23, 12.5], "160 to 180": [8.2, 0.034, 2.0, 0.17, 7.6], "180 to 200": [4.1, 0.018, 0.5, 0.08, 4.9], "200 to 220": [3.2, 0.007, 0.1, 0.05, 2.9], "220 to 240": [0.2, 0.0, 0.0, 0.02, 0.1]}}, "notes_on_the_results": {"remarks": ["1 of the 6 melts showed Bragg peaks at first, and ended amorphous only when cooled again, faster.", "1 of the 6 melts ended with crystallites or stacked layers, and is left out."]}, "run_times": ["r²SCAN+rVV10 relaxation, perturbation theory and Allen–Feldman sums in our DFT code, 4 runs (100 atoms): 3,015 to 3,384 s each on 16 vCPUs (AMD EPYC).", "r²SCAN+rVV10 relaxation, perturbation theory with a field and Allen–Feldman sums in our DFT code (100 atoms): 3,480 s on 16 vCPUs (AMD EPYC)."]}